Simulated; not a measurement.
{"formula": "TbAgSe2", "space_group": "I4_1md", "property": "band gap under pressure", "method": {"name": "r²SCAN, from cells of slightly less and more volume with the shape and atoms relaxed, at 0 K", "program": "our DFT code", "known_error": "In our tests of r²SCAN on nine mostly stiff crystals without moments, the gap's dE/d ln V was on average 1.0 eV from the measured one and its dE/dP 7 meV per GPa, though a soft crystal's error per GPa can be many times that; none of those tests used our PAW files with 4f in the core."}, "notes": ["With 4f held in the core, the band edges are those of the other electrons, and the real crystal may have a 4f level between them.", "The remaining notes are on the crystal's structure and ground state.", "Tb is calculated as trivalent, with its 4f electrons held in the core, so their moment and levels are left out. Its PAW file is pslibrary's, regenerated with an added f projector that was set by agreement with VASP.", "r²SCAN puts Cu's and Ag's filled d levels too high, so such a compound's gap is typically 0.6 to 1.1 eV too narrow, and can close."], "caution": "Some of these results are doubtful; see the notes after them.", "structure": {"cell": {"a": 5.677, "c": 12.34}, "sites": [["Ag", "4a", 0, 0, 0], ["Tb", "4a", 0, 0, 0.4642], ["Se", "4a", 0, 0, 0.2293], ["Se", "4a", 0, 0, 0.6956]], "relaxed_in": "r²SCAN", "starting_structure": "a calculated one from the Materials Project"}, "values": {"gap_slope_with_pressure_meV_per_GPa": 4.0, "gap_slope_with_log_volume_eV": -0.21, "least_direct_gap_slope_with_log_volume_eV": null, "hydrostatic_bulk_modulus_GPa": 52.2}, "ground_state": {"method": "r²SCAN", "program": "our DFT code", "energy_above_hull_meV_per_atom": 39, "band_gap_eV": 0.99, "magnetic_order_without_4f_moments": "none"}, "notes_on_the_results": {"notes": ["With 2% less and more volume (steps of 0.02 in ln V), and the shape and atoms relaxed, the pressure changes by +1.06 and −1.03 GPa, which is a bulk modulus of 52.2 GPa. Each 1% of volume changes a by 0.14% and c by 0.72%.", "The r²SCAN gap changes by +5 meV when squeezed and by −3 meV when stretched, so dE/d ln V is −0.21 eV and dE/dP is 4.0 meV per GPa.", "The least direct gap changes by +128 meV when squeezed and by −102 meV when stretched. Those make no single slope. The squeezed side alone gives a dE/d ln V of −6.38 eV and the stretched side −5.10, and neither counts as a result.", "A small strain leads to a lower energy, so the structure may be unstable, and these results are for it with its symmetry kept.", "A slope of under 1 eV in the volume is within the method's error, so even its sign is unsure.", "The remaining notes are on the crystal's structure and ground state.", "The crystal's relaxation moved far from the starting structure.", "The crystal lies 39 meV per atom above another structure of this formula, one built by analogy with a form of TbAgTe₂, in space group P-42_1m."]}, "run_times": {"this_property": ["Our DFT code, r²SCAN relaxation in a fixed cell, 7 runs (8 atoms, 200 k-points): from 18 s (1 step) to 52 s (4 steps) on 4 vCPUs (AMD EPYC), summing to 3.7 min.", "Our DFT code, r²SCAN single point with band energies, 3 runs (8 atoms, 75 k-points, bands at 38 k-points): 14 to 17 s each on 4 vCPUs (AMD EPYC), summing to 46 s.", "Together these used 18 vCPU-minutes."]}}